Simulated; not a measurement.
{"formula": "C6H6ClO2PSn", "space_group": "P-1", "property": "electric field gradients and quadrupole couplings", "method": {"name": "r²SCAN+rVV10", "program": "dft", "known_error": "In our tests on 74 crystals, 83 quadrupole couplings of various elements lay typically 10% from the measured ones, and within 25% four times in five, though small ones can be far off."}, "notes": ["The gradients are for atoms at rest. Vzz is the tensor's principal value of largest size. A coupling is the size of eQVzz/h, for the isotope's tabulated quadrupole moment Q (Stone, IAEA, INDC(NDS)-0833, 2021). A site's number counts its element's sites in the structure's order.", "Spin–orbit coupling is left out, which can move the gradients at and beside Sn. In our tests it moved some heavy elements' by next to nothing, and Bi's in Bi₂Se₃ by over half.", "Our tests had no ²H. Where water or a CH₃, NH₃ or NH₄ group turns, a measured coupling is an average, and can be far smaller.", "The remaining notes are on the crystal's structure and ground state.", "The gap in r²SCAN+rVV10 is typically 20 to 30% too narrow, by our tests."], "structure": {"cell": {"a": 5.451, "b": 8.597, "c": 9.201, "alpha": 102.98, "beta": 95.19, "gamma": 99.39}, "sites": [["Sn", "2i", 0.2194, 0.3175, 0.078], ["H", "2i", 0.1009, 0.6379, 0.5839], ["H", "2i", 0.0899, -0.0146, 0.3751], ["H", "2i", 0.2019, 0.237, 0.5821], ["H", "2i", 0.2085, 0.8927, 0.7873], ["H", "2i", 0.3285, 0.7182, 0.1994], ["H", "2i", 0.398, 0.5753, 0.3992], ["C", "2i", 0.2683, 0.0671, 0.3855], ["C", "2i", 0.2767, 0.7211, 0.5916], ["C", "2i", 0.3356, 0.8632, 0.7056], ["C", "2i", 0.3296, 0.208, 0.5006], ["C", "2i", 0.4361, 0.0311, 0.2823], ["C", "2i", 0.4434, 0.686, 0.4884], ["P", "2i", 0.3542, 0.851, 0.1326], ["O", "2i", 0.0989, 0.8519, 0.0512], ["O", "2i", 0.4289, 0.1552, 0.9597], ["Cl", "2i", 0.2219, 0.4619, 0.8646]], "relaxed_in": "r²SCAN+rVV10", "starting_structure": "a measured one from the Crystallography Open Database"}, "values": {"sites": {"Sn": {"Vzz_1e21_V_per_m2": -22.3, "asymmetry": 0.18}, "H1": {"Vzz_1e21_V_per_m2": 2.89, "asymmetry": 0.06, "isotope": "2H", "quadrupole_coupling_size_MHz": 0.2, "highest_NQR_line_MHz": 0.153}, "H2": {"Vzz_1e21_V_per_m2": 2.86, "asymmetry": 0.07, "isotope": "2H", "quadrupole_coupling_size_MHz": 0.197, "highest_NQR_line_MHz": 0.151}, "H3": {"Vzz_1e21_V_per_m2": 2.84, "asymmetry": 0.06, "isotope": "2H", "quadrupole_coupling_size_MHz": 0.196, "highest_NQR_line_MHz": 0.15}, "H4": {"Vzz_1e21_V_per_m2": 2.81, "asymmetry": 0.06, "isotope": "2H", "quadrupole_coupling_size_MHz": 0.194, "highest_NQR_line_MHz": 0.148}, "H5": {"Vzz_1e21_V_per_m2": 1.66, "asymmetry": 0.01, "isotope": "2H", "quadrupole_coupling_size_MHz": 0.115, "highest_NQR_line_MHz": 0.087}, "H6": {"Vzz_1e21_V_per_m2": 2.85, "asymmetry": 0.05, "isotope": "2H", "quadrupole_coupling_size_MHz": 0.197, "highest_NQR_line_MHz": 0.15}, "C1": {"Vzz_1e21_V_per_m2": 3.08, "asymmetry": 0.11}, "C2": {"Vzz_1e21_V_per_m2": 3.0, "asymmetry": 0.13}, "C3": {"Vzz_1e21_V_per_m2": 3.36, "asymmetry": 0.14}, "C4": {"Vzz_1e21_V_per_m2": 3.05, "asymmetry": 0.05}, "C5": {"Vzz_1e21_V_per_m2": 2.25, "asymmetry": 0.35}, "C6": {"Vzz_1e21_V_per_m2": 3.35, "asymmetry": 0.08}, "P": {"Vzz_1e21_V_per_m2": -2.39, "asymmetry": 0.32}, "O1": {"Vzz_1e21_V_per_m2": 9.64, "asymmetry": 0.14, "isotope": "17O", "quadrupole_coupling_size_MHz": 5.97, "highest_NQR_line_MHz": 1.78}, "O2": {"Vzz_1e21_V_per_m2": 9.99, "asymmetry": 0.13, "isotope": "17O", "quadrupole_coupling_size_MHz": 6.19, "highest_NQR_line_MHz": 1.85}, "Cl": {"Vzz_1e21_V_per_m2": 9.59, "asymmetry": 0.15, "Vzz_axis": "towards a neighbouring Sn", "isotope": "35Cl", "quadrupole_coupling_size_MHz": 18.9, "highest_NQR_line_MHz": 9.5}}}, "ground_state": {"method": "r²SCAN+rVV10", "program": "dft", "energy_above_hull_meV_per_atom": 126, "magnetic_order": "none"}, "notes_on_the_results": {"notes": ["By Löwdin's projections, Cl's p orbital along the axis of Vzz holds 1.70 electrons, and the two across it 1.90 each on average. These counts move charge from anions to cations, so they compare only between sites with like neighbours, and to about 0.03 electron. In our tests such counts followed large changes of a gradient, but not always those of about 10%.", "The remaining notes are on the crystal's structure and ground state.", "Its volume ends 5% smaller than in the measured structure from which it began. The calculation leaves out thermal and zero-point expansion."]}, "run_times": {"this_property": ["r²SCAN+rVV10 single point with electric field gradients (34 atoms, 96 k-points): 16 s on 16 vCPUs (AMD EPYC).", "r²SCAN+rVV10 single point (34 atoms, 96 k-points): 24 s on 16 vCPUs (AMD EPYC).", "Together these used 11 vCPU-minutes."]}}